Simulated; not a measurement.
{"formula": "Cd6RhO8", "space_group": "Fm-3m", "property": "Bader charges", "method": {"name": "r²SCAN, with Bader's analysis of the density", "program": "our DFT code", "known_error": "In our tests on over 100 crystals, our DFT code's and VASP's mean charges of an element differed by 0.01 e in the median, and by about 0.3 e at most, in perchlorates, where our DFT code's match a calculation with all the electrons."}, "notes": ["Sites are numbered by element in the order of the structure's list, and are given only where an element's atoms differ by 0.05 e or more.", "A Bader charge is not an oxidation state: in a salt it's usually smaller, and in an alloy it also counts how the atoms share the space.", "Our own script averages the atoms' charges, and gives any maximum of the density on a bond between two like atoms of a non-metal or metalloid to those atoms.", "Electrons between the atoms, as in an electride, count as an atom's unless the density has a maximum there.", "The remaining notes are on the crystal's structure and ground state.", "Without a U, r²SCAN can turn an insulating oxide or halide with moments into a metal.", "r²SCAN can give a metal moments that are too large, or that the real one lacks, and can choose the wrong order."], "caution": "The crystal's structure or ground state is in some doubt; see the notes after the results.", "structure": {"cell": {"a": 9.31}, "sites": [["Cd", "24d", 0, 0.25, 0.25], ["Rh", "4a", 0, 0, 0], ["O", "8c", 0.25, 0.25, 0.25], ["O", "24e", 0.2165, 0, 0]], "relaxed_in": "r²SCAN", "starting_structure": "a calculated one from the Open Quantum Materials Database"}, "values": {"mean_charges_e": {"Cd": 1.27, "Rh": 1.57, "O": -1.15}, "charges_of_unlike_sites_e": {"O1": -1.23, "O2": -1.13}, "mean_basin_volumes_Å3": {"Cd": 14.5, "Rh": 10.7, "O": 12.8}}, "ground_state": {"method": "r²SCAN", "program": "our DFT code", "energy_above_hull_meV_per_atom": 30, "magnetic_order": "ferromagnetic"}, "notes_on_the_results": {"notes": ["The remaining notes are on the crystal's structure and ground state.", "A distortion to a lower symmetry shifts atoms by up to 0.03 Å, which is averaged out in the structure that is given.", "The ground state leaves out spin–orbit coupling, which is strong on Rh, and can change or remove the moments, and with them the order and any gap."]}, "run_times": {"this_property": ["Our DFT code, r²SCAN single point with Bader charges (15 atoms, 432 k-points, spin-polarised): 43 s on 16 vCPUs (Intel Xeon)."]}}